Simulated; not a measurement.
{"formula": "Ba3Ti2O7", "space_group": "Fmm2", "property": "Seebeck coefficient against doping and temperature", "of": {"carriers": "holes"}, "method": {"name": "Boltzmann equation at a constant relaxation time, on HSE06's bands with spin–orbit coupling, as our own script fitted them to its levels and r²SCAN's", "program": "The DFT code and BoltzTraP2 26.3.1", "known_error": "In our only tests with gaps over 1 eV in r²SCAN, on three oxides and TiCoSb, whose gaps reach 2.2 eV, it fell short of all 14 measured coefficients, typically by a third. Our checks add no k-points between the lines that a note describes, so a value can occasionally be off by several times what they show, above all where many bands cross near an edge, as in a supercell."}, "notes": ["Each mass is that of one parabolic band with as many holes and the same conductivity or Seebeck coefficient.", "The values without an axis are for grains of all orientations side by side.", "While one sign of carrier conducts, the coefficient depends on how the relaxation time changes with energy, and not on its length. The second set of values has scattering in proportion to the density of states, which in doped crystals missed measurements by more, nearly always falling short, and sometimes had the wrong sign.", "Doping only moves the Fermi level in the static crystal's bands, which is crude at 10²¹ per cm³. Phonon drag and polarons are left out, and whether the crystal can be so doped or so heated isn't calculated.", "The remaining notes are on the crystal's structure and ground state.", "The gap in r²SCAN is typically 20 to 30% too narrow, by our tests."], "caution": "Some of these results are doubtful; see the notes after them.", "values": {"net_doping_per_cm3": [1e+18, 1e+19, 1e+20, 1e+21], "seebeck_coefficient_microvolt_per_K": {"300 K": [786, 588, 390, 192], "600 K": [842, 644, 445, 247], "900 K": [875, 677, 478, 280]}, "seebeck_coefficient_with_scattering_by_density_of_states_microvolt_per_K": {"300 K": [763, 565, 369, 191], "600 K": [840, 642, 444, 247], "900 K": [868, 669, 471, 272]}, "seebeck_coefficient_by_axis_microvolt_per_K": {"a": {"300 K": [789, 591, 393, 196], "600 K": [842, 644, 446, 246], "900 K": [875, 676, 478, 279]}, "b": {"300 K": [764, 566, 368, 171], "600 K": [837, 638, 440, 245], "900 K": [873, 675, 477, 279]}, "c": {"300 K": [793, 594, 396, 198], "600 K": [844, 646, 447, 248], "900 K": [876, 678, 479, 280]}}, "conductivity_over_relaxation_time_1e18_per_ohm_m_s": {"300 K": [0.0059, 0.059, 0.59, 5.8], "600 K": [0.0056, 0.056, 0.56, 5.5], "900 K": [0.0054, 0.054, 0.54, 5.3]}, "conductivity_over_relaxation_time_by_axis_1e18_per_ohm_m_s": {"a": {"300 K": [0.0073, 0.073, 0.73, 7.3], "600 K": [0.007, 0.07, 0.7, 7.0], "900 K": [0.0068, 0.068, 0.67, 6.7]}, "b": {"300 K": [0.0032, 0.032, 0.32, 2.9], "600 K": [0.0027, 0.027, 0.27, 2.6], "900 K": [0.0026, 0.026, 0.26, 2.5]}, "c": {"300 K": [0.0073, 0.073, 0.73, 7.3], "600 K": [0.0071, 0.071, 0.71, 7.0], "900 K": [0.0069, 0.069, 0.68, 6.8]}}, "fermi_level_below_the_valence_band_top_eV": {"300 K": [-0.17, -0.12, -0.05, 0.01], "600 K": [-0.4, -0.28, -0.16, -0.03], "900 K": [-0.63, -0.45, -0.27, -0.09]}, "conductivity_mass_in_electron_masses": {"300 K": [4.7, 4.7, 4.8, 4.9], "600 K": [5.0, 5.0, 5.0, 5.1], "900 K": [5.2, 5.2, 5.2, 5.3]}, "seebeck_mass_in_electron_masses": {"300 K": [9.7, 9.7, 9.6, 9.0], "600 K": [7.4, 7.4, 7.4, 7.1], "900 K": [6.4, 6.4, 6.4, 6.2]}, "highest_power_factor_over_relaxation_time_1e10_W_per_m_K2_s": {"300 K": 22, "600 K": 34, "900 K": 42}, "doping_at_that_power_factor_per_cm3": {"300 K": 1e+21, "600 K": 1e+21, "900 K": 1e+21}, "seebeck_coefficient_at_that_power_factor_microvolt_per_K": {"300 K": 192, "600 K": 247, "900 K": 280}, "gap_of_these_bands_eV": 3.87}, "structure": {"cell": {"a": 5.697, "b": 21.234, "c": 5.714}, "sites": [["Ba", "4a", 0, 0, 0], ["Ba", "8c", 0, 0.1835, 0.0014], ["Ti", "8c", 0, 0.095, 0.4882], ["O", "4a", 0, 0, 0.5147], ["O", "8c", 0, 0.1861, 0.5142], ["O", "16e", 0.245, 0.0945, 0.2659]], "relaxed_in": "r²SCAN", "starting_structure": "a calculated one from the Materials Project"}, "ground_state": {"method": "r²SCAN", "program": "dft", "energy_above_hull_meV_per_atom": 5, "magnetic_order": "none"}, "notes_on_the_results": {"notes": ["The bands are r²SCAN's, corrected by a fit to HSE06's own levels at 45 k-points. Near the edges the fit misses a point that is left out of it by about 3 meV, on average.", "The bands have a gap of 3.87 eV, against a gap of 2.76 eV in r²SCAN with spin–orbit coupling.", "Within 0.3 eV of their top, the valence bands have maxima at the zone-boundary point k = (0, 0, 1) (one valley), at the zone-boundary point k = (1, 0, 0) (one valley, 0.01 eV lower), at the zone-boundary point k = (0.5, 0.5, 0.5) (2 valleys, 0.01 eV lower), at a point near k = (0, 0.52, 1) (2 valleys, 0.09 eV lower) and further off at other points. Here k is in the reciprocal axes of the conventional cell. Valleys with a barrier of under 15 meV between them count as one. Where two bands cross, the interpolation can make the crossing look like a valley.", "The sums count the calculated bands' states within 1.2 eV of the band edges, with BoltzTraP2's limit on the Fermi function's argument (fd._FD_XMAX) set to 60. For the second set, our script finds the mean squared velocity at each energy in bins of 0.005 meV, on up to eight randomly shifted k-meshes.", "BoltzTraP2 interpolated the bands from 671 k-points that symmetry leaves distinct, and misses further points near the edges by about 1 meV. The crystal's lattice planes lie up to 10.6 Å apart, so each k-point near a band edge was put on a line of 12 across the zone, at right angles to those planes. As a check, the sums were repeated with lines of half as many, and with a Fourier series that is smoother from one line to the next, each time with other random shifts. That changes the given tables of Seebeck coefficients and conductivities by 3% or less, with a coefficient's size taken as at least 86 μV/K and at most 500.", "The highest power factor is sought among the dopings of 10¹⁷ to 10²¹ per cm³ that give the coefficient the carriers' own sign, and leave the Fermi level within 0.5 eV of the gap. At 300, 600 and 900 K it is still rising at one of those limits."]}, "run_times": {"this_property": ["r²SCAN+SOC single point with band energies, 9 runs (12 atoms, 64 k-points): from 13 s (bands at 9 k-points) to 52 s (bands at 118 k-points) on 16 vCPUs, summing to 5.3 min.", "Gaussian-process model of a hybrid's correction to the bands, 3 runs: 2 to 3 s each on 4 vCPUs (AMD EPYC), summing to 8 s.", "HSE06+SOC single point with band energies, 2 runs (12 atoms, 25 k-points, light settings): 2.5 min (bands at 20 k-points) and 2.8 min (bands at 16 k-points) on 16 vCPUs (AMD EPYC).", "BoltzTraP2, band interpolation and Boltzmann transport, 3 runs (12 atoms, 30 bands): from 41 s to 42 s (both of those: 671 irreducible k-points) on 4 vCPUs (Intel Xeon), summing to 2.1 min.", "BoltzTraP2, band interpolation and search for valleys (12 atoms, 30 bands, 323 irreducible k-points): 6 s on 4 vCPUs (Intel Xeon).", "Together these used 3.0 vCPU-hours."]}}